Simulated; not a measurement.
{"formula": "Sr2DyPuO6", "space_group": "P2_1/c", "property": "electric field gradients and quadrupole couplings", "method": {"name": "r²SCAN+U (U = 1 eV on Pu)", "program": "our DFT code", "known_error": "In our tests on 74 crystals, none a known magnet or with a U, 83 quadrupole couplings lay typically 10% from the measured ones, but small ones can be far off, and in four salts with nearly degenerate d orbitals Fe's Mössbauer splittings were mostly 1.6 to 3 times too large."}, "notes": ["The gradients are for atoms at rest. Vzz is the tensor's principal value of largest size. A coupling is the size of eQVzz/h, for the isotope's tabulated quadrupole moment Q (Stone, IAEA, INDC(NDS)-0833, 2021). A site's number counts its element's sites in the structure's order.", "Spin–orbit coupling is left out, which can move the gradients at and beside Pu. In our tests it moved some heavy elements' by next to nothing, and Bi's in Bi₂Se₃ by over half.", "The gradients are those of the magnetic state, whose order, uneven filling of the orbitals or slight distortion can give a site a gradient or an asymmetry that the structure's symmetry forbids. Where it makes a site's atoms differ, the largest is given. An NQR line leaves out the hyperfine field of that order, which would split it.", "Any hyperfine field from the 4f moments of Dy is left out.", "The remaining notes are on the crystal's structure and ground state.", "Dy is calculated as trivalent, with its 4f electrons held in the core, so their moment and levels are left out. Its PAW file is pslibrary's, regenerated with an added f projector that was set by agreement with VASP.", "VASP's runs for spin–orbit coupling didn't start from the ground state's filling of the orbitals, and with a U they may have ended in others.", "The ground state's values with spin–orbit coupling are our DFT code's without it, plus the changes that VASP finds in r²SCAN+U, since our DFT code can't add it with our PAW files that hold 4f electrons in the core.", "r²SCAN+U can choose the wrong magnetic order, or give one to a crystal that really has none."], "caution": "Some of these results are doubtful; see the notes after them.", "values": {"sites": {"Sr": {"Vzz_1e21_V_per_m2": -5.3, "asymmetry": 0.22, "isotope": "87Sr", "quadrupole_coupling_size_MHz": 39.1, "highest_NQR_line_MHz": 6.48}, "Dy": {"Vzz_1e21_V_per_m2": null}, "Pu": {"Vzz_1e21_V_per_m2": null}, "O1": {"Vzz_1e21_V_per_m2": 2.05, "asymmetry": 0.34, "Vzz_axis": "towards a neighbouring Pu", "isotope": "17O", "quadrupole_coupling_size_MHz": 1.27, "highest_NQR_line_MHz": 0.373}, "O2": {"Vzz_1e21_V_per_m2": -1.96, "asymmetry": 0.85, "Vzz_axis": "at 84° to its shortest bond (to Pu)", "isotope": "17O", "quadrupole_coupling_size_MHz": 1.21, "highest_NQR_line_MHz": 0.329}, "O3": {"Vzz_1e21_V_per_m2": -1.91, "asymmetry": 0.81, "Vzz_axis": "at 88° to its shortest bond (to Pu)", "isotope": "17O", "quadrupole_coupling_size_MHz": 1.18, "highest_NQR_line_MHz": 0.322}}}, "structure": {"cell": {"a": 5.934, "b": 6.059, "c": 10.326, "beta": 125.09}, "sites": [["Sr", "4e", 0.261, 0.044, 0.7492], ["Dy", "2a", 0, 0, 0], ["Pu", "2d", 0.5, 0, 0.5], ["O", "4e", 0.1585, 0.0365, 0.2569], ["O", "4e", 0.2624, 0.6992, 0.0507], ["O", "4e", 0.357, 0.2126, 0.0547]], "relaxed_in": "r²SCAN+U (U = 1 eV on Pu)", "starting_structure": "a calculated one from the Alexandria database"}, "ground_state": {"method": "r²SCAN+U", "program": "our DFT code", "energy_above_hull_meV_per_atom": 0, "magnetic_order_without_4f_moments": "antiferromagnetic"}, "notes_on_the_results": {"notes": ["In 10²¹ V/m², Vzz comes out as +4.18 (asymmetry 0.36) at Dy. That isn't given as a value, since the 4f electrons are frozen as a round shell, which leaves out their own gradient.", "In 10²¹ V/m², Vzz comes out as +10.1 (asymmetry 0.18) at Pu. That isn't given as a value, since the f shell may be partly filled, and this calculation can't be relied on for which of its orbitals are filled.", "By Löwdin's projections, O1's p orbital along the axis of Vzz holds 1.57 electrons, and the two across it 1.66 each on average; O2's p orbital along the axis of Vzz holds 1.67 electrons, and the two across it 1.61 each on average; O3's p orbital along the axis of Vzz holds 1.67 electrons, and the two across it 1.61 each on average. These counts move charge from anions to cations, so they compare only between sites with like neighbours, and to about 0.03 electron. In our tests an imbalance of under 0.2 electron followed the gradient poorly.", "Where the asymmetry is near 1, Vzz's sign and axis say little.", "The remaining notes are on the crystal's structure and ground state.", "The ground state's moments on plutonium are the spins alone, without the orbital moments that spin–orbit coupling brings. The real moments on plutonium, and their order, may be quite different, or they may vanish.", "The electrons with a U may settle in several states, and this is the lowest that a search found in this cell."]}, "run_times": {"this_property": ["Our DFT code, r²SCAN+U single point with electric field gradients (40 atoms, 72 k-points, spin-polarised): 47 s on 16 vCPUs (AMD EPYC).", "Our DFT code, r²SCAN+U single point (40 atoms, 72 k-points, spin-polarised): 59 s on 16 vCPUs (AMD EPYC).", "Together these used 28 vCPU-minutes."]}}